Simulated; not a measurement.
{"formula": "TbNiSn", "space_group": "Pnma", "property": "Mössbauer parameters", "of": {"nucleus": "119Sn"}, "method": {"name": "r²SCAN", "program": "our DFT code", "known_error": "In our tests its isomer shifts missed 27 measured ones by 0.12 mm/s on average, and its splittings were typically a quarter off, and too large for tin(II)."}, "notes": ["The parameters are for atoms at rest. Velocities are for the γ ray of 23.87 keV. The splitting has the sign of eQVzz, for the excited level's tabulated quadrupole moment Q of −132 mb (Stone, IAEA, INDC(NDS)-0833, 2021).", "The isomer shift is against CaSnO₃ or SnO₂, from the density at the nucleus by a straight line that is fitted to the measured shifts of 27 sites. How well it ranks similar crystals hasn't been tested. Any hyperfine field from the 4f moments of Tb is left out.", "Spin–orbit coupling is left out, which can move the gradients at and beside Sn. In our tests it moved some heavy elements' by next to nothing, and Bi's in Bi₂Se₃ by over half.", "The remaining notes are on the crystal's structure and ground state.", "Tb is calculated as trivalent, with its 4f electrons held in the core, so their moment and levels are left out. Its PAW file is pslibrary's, regenerated with an added f projector that was set by agreement with VASP.", "The ground state's values with spin–orbit coupling are our DFT code's without it, plus the changes that VASP finds in r²SCAN, since our DFT code can't add it with our PAW files that hold 4f electrons in the core."], "caution": "The crystal's structure or ground state is in some doubt; see the notes after the results.", "structure": {"cell": {"a": 7.164, "b": 4.457, "c": 7.628}, "sites": [["Tb", "4c", 0.0148, 0.25, 0.2019], ["Ni", "4c", 0.3017, 0.25, 0.915], ["Sn", "4c", 0.189, 0.25, 0.5873]], "relaxed_in": "r²SCAN", "starting_structure": "a calculated one from the Materials Project"}, "values": {"sites": {"Sn": {"isomer_shift_mm_per_s": 1.66, "quadrupole_splitting_mm_per_s": -0.81, "Vzz_1e21_V_per_m2": 9.7, "asymmetry": 0.09, "Vzz_axis": "at 85° to its shortest bond (to Ni)"}}}, "ground_state": {"method": "r²SCAN", "program": "our DFT code", "energy_above_hull_meV_per_atom": 0, "magnetic_order_without_4f_moments": "none"}, "notes_on_the_results": {"notes": ["By Löwdin's projections, Sn's valence shell holds 1.35 s and 3.24 p electrons, of which the p orbital along the axis of Vzz holds 1.03 electrons, and the two across it 1.10 each on average. These counts move charge from anions to cations, so they compare only between sites with like neighbours, and to about 0.03 electron. In our tests an imbalance of under 0.2 electron followed the gradient poorly. In a few test crystals an s electron was worth about +3.6 mm/s of shift, and a p electron −0.4.", "The remaining notes are on the crystal's structure and ground state.", "Learned potentials relaxed some other structures of this formula and put them higher, and DFT didn't calculate them, so one may still be lower."]}, "run_times": {"this_property": ["Our DFT code, r²SCAN single point with electric field gradients, 2 runs (12 atoms): 13 s (400 k-points) and 24 s (770 k-points) on 16 vCPUs (AMD EPYC).", "Our DFT code, r²SCAN single point (12 atoms, 400 k-points): 24 s on 16 vCPUs (AMD EPYC).", "Together these used 16 vCPU-minutes."]}}